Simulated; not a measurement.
{"formula": "Ti5CrIr4", "space_group": "P4/mmm", "property": "altermagnetism and spin splitting", "method": {"name": "r²SCAN", "program": "dft", "known_error": "Its classing of a given order agreed with a second analysis for all 137 antiferromagnets in our tests, so it is as sure as the calculated order and structure."}, "notes": ["The values leave out spin–orbit coupling.", "The remaining notes are on the crystal's structure and ground state.", "r²SCAN puts the magnetic metals Cr, Fe and Co too low in energy beside many of their compounds, so one that has been made can seem unstable, most of all where that element is among its competing phases.", "r²SCAN can give a metal moments that are too large, or that the real one lacks, and can choose the wrong order."], "caution": "The crystal's structure or ground state is in some doubt; see the notes after the results.", "structure": {"cell": {"a": 3.117, "c": 15.115}, "sites": [["Ti", "1a", 0, 0, 0], ["Ti", "2g", 0, 0, 0.2011], ["Ti", "2g", 0, 0, 0.4057], ["Cr", "1d", 0.5, 0.5, 0.5], ["Ir", "2h", 0.5, 0.5, 0.0995], ["Ir", "2h", 0.5, 0.5, 0.2986]], "relaxed_in": "r²SCAN", "starting_structure": "a calculated one from the Alexandria database"}, "values": {"is_altermagnet": false, "largest_spin_moment_within_a_sphere_μB": 1.12}, "ground_state": {"method": "r²SCAN", "program": "dft", "energy_above_hull_meV_per_atom": 84, "magnetic_order": "antiferromagnetic", "kind_of_order_is_decided_in_this_method": false}, "notes_on_the_results": {"notes": ["In the calculated order, spins are parallel out to 13.94 Å, and opposed in all of the Cr–Cr pairs at 15.12 Å and in all at 15.43 Å. The real crystal's pattern can be another.", "It isn't an altermagnet, since a translation takes one spin's atoms to the other's, which makes the two spins' bands the same at every k-point. None of the orders that were searched is one.", "The remaining notes are on the crystal's structure and ground state.", "Started from a learned potential's guess instead, DFT relaxes the crystal into another form, with space group P4/mmm and 14.70 Å³ per atom, which is 26 meV per atom lower, and which the energy above the hull doesn't count.", "The magnetic order is undecided, since the lowest states are too close to rank with confidence."]}}